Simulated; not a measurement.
{"property": "binding of a point defect to a dislocation", "host": "GaP", "host_structure": "zinc-blende", "dislocation": "Lomer edge dislocation", "burgers_vector": "1/2⟨110⟩, 3.86 Å long", "line": "⟨110⟩", "glide_plane": "{001}", "core": "P core", "form": "5/7 ring (rings as seen along the line)", "defect": "B in place of Ga", "series": ["Substitutes for Ga, and its vacancy, at the Lomer edge dislocation (P core) in GaP, by defect", "B in place of Ga at the dislocations of GaP, by dislocation"], "definition": "The defect's energy in the perfect crystal less that at its best place found at the core, each over the same cell without it, so that a positive value means attraction. The defect is defined by the atoms added and removed, and may take any shape. The main value has the Fermi level at the middle of each method's own gap, and on each side the charge that HSE06 makes stable there, among those found. The cores' own bands keep their filling.", "cell": "A periodic cell of 560 atoms, 15.4 Å long along the line, has two straight dislocations of opposite sign. Each lies 19 Å from the nearest other, and the cell was strained to cancel its mean stress, except along the line. The two cores are chemically unlike, and can carry opposite charges, which shifts each one's electrostatic potential. One dislocation takes the defect.", "method": "Plane-wave PAW DFT in our DFT code, at 0 K, with no vibrations or spin–orbit coupling. Every run has a cutoff of 330 eV (the middle of its fade, and below the program's default for many elements) and Gaussian smearing of 0.01 eV. r²SCAN relaxed the structures, at its own lattice. The values in HSE06 and a dielectric-dependent r²SCAN hybrid (10.7% exact exchange, which is 1/ε∞ in r²SCAN) are single points on those. Each supercell's energy follows our DFT code's search for lower electronic states, magnetic ones included. The reference is a perfect supercell of 576 atoms with the same length along the line. Forces are under 0.02 eV/Å, at the k-point (¼, ¼, ¼). Charged cells have Kumagai and Oba's correction, with r²SCAN's static permittivity (a mean of 11.4), and the two cells are aligned by the potential at the atoms farthest from the cores. A charge counts only where our own test finds its carriers bound to the defect, and not spread through the cell or along a core. A carrier that only a hybrid's own relaxation would trap is missed.", "search": "At the core the learned potential PET-MAD made 56 relaxations, from unlike sites and from random leaps. At each charge of the main search another learned potential relaxed 36 starts. DFT relaxed 21 structures: the lowest of those and some sites picked for their strain or bonding, and at other charges its own lowest and some with a bond opened. The perfect crystal was searched likewise, with 4 in DFT.", "known_errors": "This kind of calculation missed its small check against measurements. In Si, r²SCAN binds neutral O 44% and neutral B 90% more strongly than measured, and neutral Au 53% more weakly, though measurements average over sites. A weaker check of sites, mostly against images of nitride alloys, passed with 9 of 10: in eight cases in GaN, AlN and diamond (four from one experiment) r²SCAN puts the solute on the observed side of the core, as its size alone would, and in GaN it picks the dislocation that gathers more Al, but not the one that gathers more Mg. Binding energies in other hosts, and the charge levels, are unchecked. In 15 repeats, a cell with 1.8 times the atoms changed r²SCAN's binding by 0.025 eV (3%) on average, and by up to 0.08 eV (20%) for a charged dopant in GaAs. In 5, a longer line changed it by 0.016 eV (1%) on average. In 29 random cases, two searches from different seeds, one twice as wide and neither with exchanges of atoms, gave main values within 0.05 eV in 25. For a vacancy and an interstitial in SiC they differed by 0.6 and 0.7 eV (19 and 66%). In 6 cases the energy at some charge differed by over 0.1 eV, so the other charges and the levels are less sure. On 67 bindings in 14 semiconductors, r²SCAN in VASP differed by 0.024 eV (2%) on average, and at most by 0.18 eV (43%), for Cu in InP. That leaves out five in which VASP ended in another spin state, and those in which it gave no value. In 58 tests of r²SCAN, PBEsol and RPBE on small cells, these settings gave forces within 0.5% of those at 600 eV with the default cores.", "doubts": ["Some of these results are doubtful; see the notes after them."], "charge": {"at_the_core": 0, "in_the_perfect_crystal": 0}, "binding_energy_eV": {"r²SCAN": 1.15, "HSE06": 1.2, "dielectric-dependent r²SCAN hybrid": 1.19}, "agreement": "All find attraction. They span 0.05 eV, or 4% of their mean size.", "by_charge": {"+2": {"r²SCAN at the core": "leaves holes in a band", "r²SCAN in the perfect crystal": "leaves holes in a band"}, "0": {"r²SCAN at the core": "4 P at 1.99–2.01 Å, 0.0 μB", "r²SCAN in the perfect crystal": "4 P at 2.07 Å, 0.0 μB", "binding_eV": {"r²SCAN": 1.15, "HSE06": 1.2}}, "−1": {"r²SCAN at the core": "3 P at 1.95–1.97 Å, 1.0 μB, but not stable while the clean core is neutral, so the core itself may hold these carriers", "r²SCAN in the perfect crystal": "not calculated"}, "−2": {"r²SCAN at the core": "3 P at 1.88–1.93 Å, 0.0 μB, but not stable while the clean core is neutral, so the core itself may hold these carriers", "r²SCAN in the perfect crystal": "leaves electrons in a band"}}, "charge_levels": {"about": "Transitions between the charges that count, in eV above the perfect crystal's valence edge, so with no shallow, hydrogen-like ones. HSE06 has only the charges that r²SCAN makes stable, or nearly so, in or near its gap, at the core or in the crystal. The core's are given only within the window in which the clean core stays neutral, as judged by the clean array's bands and by opening a bond to trap two carriers.", "r²SCAN": {"crystal's_gap": 1.85, "in_the_perfect_crystal": "none found", "window": [0.34, 1.14], "at_the_core": "none found", "binding_eV_with_the_Fermi_level_at_the_window's_ends": [1.15, 1.15]}, "HSE06": {"crystal's_gap": 2.23, "in_the_perfect_crystal": "none found", "window": [0.37, 1.59], "at_the_core": "none found", "binding_eV_with_the_Fermi_level_at_the_window's_ends": [1.2, 1.2]}}, "by_place": {"about": "r²SCAN's binding at each unlike place that it relaxed, with the charge 0 there and in the perfect crystal. ", "columns": ["x from the core's middle (Å)", "y", "the clean site's volume (% over the crystal's)", "nearest atoms", "binding (eV)"], "rows": [[0.0, 5.1, -8.8, "4 P at 1.99–2.01 Å", 1.15], [-1.6, 2.3, -6.3, "4 P at 1.94–2.08 Å", 0.91], [9.4, 7.3, 0.0, "4 P at 2.03–2.09 Å", 0.02, "between the dislocations"], [-5.1, 1.9, 0.0, "4 P at 1.97–2.13 Å", 0.01], [2.5, -0.8, 7.6, "4 P at 2.03–2.33 Å", -0.61], [0.0, -3.6, 18.0, "4 P at 2.07–2.32 Å", -1.31]]}, "structures_in_r²SCAN": {"about": "Of the main states. Atoms are given in Å from the guest, with z along the line, and at the core y normal to {001}. The crystal's nearest neighbours are 2.36 Å apart. A Löwdin charge depends on its basis, and suits only a comparison of the two places.", "clean_core": {"period_ang": 3.86, "in_7.71_ang_of_line": {"rings_of_3_4_5_or_7_atoms": {"5": 4, "7": 4}, "atoms_without_their_four_usual_neighbours": {"P bonded to 3 Ga and 1 P": 4}}, "shortest_and_longest_bonds_ang": {"Ga–P": [2.26, 2.55], "P–P": [2.24, 2.24]}, "least_and_greatest_bond_angle_deg": [94, 128]}, "at_the_core": {"ang_from_the_core's_middle": 5.1, "side": "the extra half-plane's (compressed)", "clean_site's_Voronoi_volume_percent_over_the_crystal's": -8.8, "clean_site's_neighbours": {"P": 4}, "electron's_potential_energy_at_the_clean_site_over_the_far_atoms'_eV": -0.02, "nearest_atoms": "4 P at 1.99–2.01 Å", "ang_off_its_site": 0.04, "host_atoms_that_moved_over_0.3_bonds": 0, "Lowdin_charge_e": -0.45, "moment_added_to_the_cell_muB": 0.0, "atoms": ["B 0.00 0.00 0.00", "P 1.68 1.08 0.00", "P -1.68 1.08 0.00", "P 0.00 -1.09 -1.69", "P 0.00 -1.09 1.69", "Ga 3.60 -0.23 0.00", "Ga -3.60 -0.23 0.00", "Ga 1.89 2.46 1.88", "Ga -1.89 2.46 -1.88", "Ga 1.89 2.46 -1.88", "Ga -1.89 2.46 1.88", "Ga -1.62 -2.69 -1.88", "Ga 1.62 -2.69 1.88", "Ga -1.62 -2.69 1.88", "Ga 1.62 -2.69 -1.88", "Ga 0.00 0.03 -3.75", "Ga 0.00 0.03 3.75", "P -1.12 -4.05 0.00", "P 1.12 -4.05 0.00", "P 0.00 3.78 1.93", "P 0.00 3.78 -1.93"]}, "in_the_perfect_crystal": {"nearest_atoms": "4 P at 2.07 Å", "ang_off_its_site": 0.0, "host_atoms_that_moved_over_0.3_bonds": 0, "Lowdin_charge_e": -0.39, "moment_added_to_the_cell_muB": 0.0, "relaxation_volume_from_the_cell's_pressure_ang3": -20.5, "atoms": ["B 0.00 0.00 0.00", "P 0.00 2.07 0.00", "P -1.95 -0.69 0.00", "P 0.98 -0.69 1.69", "P 0.98 -0.69 -1.70", "Ga -1.09 3.07 1.89", "Ga -1.09 3.07 -1.89", "Ga -3.25 0.00 1.89", "Ga -3.25 0.00 -1.89", "Ga 2.18 3.07 0.00", "Ga -2.17 -3.08 0.00", "Ga 3.26 0.00 1.88", "Ga 1.08 -3.08 -1.88", "Ga 3.26 0.00 -1.88", "Ga 1.08 -3.08 1.88", "Ga -0.01 0.00 3.78", "Ga -0.01 0.00 -3.78"]}}, "notes_on_the_results": {"doubts": ["So whatever happens over about 5 Å from a core may owe more to the cell than to a lone dislocation."]}, "run_times": ["r²SCAN relaxation of the host alone in the dipole's cell, with a search for lower electronic states, in our DFT code (560 atoms): 37 s on one H200.", "a search of a defect's sites and shapes, with the learned potential PET-MAD, 2 runs (560 to 576 atoms): 188 to 396 s each on 16 vCPUs (AMD EPYC).", "r²SCAN relaxation of the defect in the dipole's cell, with a search for lower electronic states, in our DFT code, 21 runs (560 atoms): 40 to 97 s each on one H100.", "relaxations with a learned potential, and not DFT, 7 runs (560 to 576 atoms): 3 to 8 s each on one shared H100.", "r²SCAN relaxation of the host after the guest has left, in the dipole's cell, with a search for lower electronic states, in our DFT code, 2 runs (560 atoms): 44 to 45 s each on one H100.", "HSE06 single point of the defect in the dipole's cell, with a search for lower electronic states, in our DFT code, 2 runs (560 atoms): 82 to 101 s each on one H100.", "HSE06 single point of the host alone in the dipole's cell, with a search for lower electronic states, in our DFT code (560 atoms): 84 s on one H200.", "r²SCAN relaxation of carriers that the clean core traps, in the dipole's cell, with a search for lower electronic states, in our DFT code, 2 runs (560 atoms): 68 to 69 s each on one H200.", "dielectric-dependent r²SCAN hybrid single point of the defect in the dipole's cell, with a search for lower electronic states, in our DFT code (560 atoms): 109 s on one H100.", "dielectric-dependent r²SCAN hybrid single point of the host alone in the dipole's cell, with a search for lower electronic states, in our DFT code (560 atoms): 104 s on one H200.", "r²SCAN relaxation of the host alone in the perfect supercell, with a search for lower electronic states, in our DFT code (576 atoms): 35 s on one H200.", "r²SCAN relaxation of the defect in the perfect supercell, with a search for lower electronic states, in our DFT code, 4 runs (576 atoms): 42 to 54 s each on one H100.", "HSE06 single point of the defect in the perfect supercell, with a search for lower electronic states, in our DFT code (576 atoms): 89 s on one H100.", "HSE06 single point of the host alone in the perfect supercell, with a search for lower electronic states, in our DFT code (576 atoms): 79 s on one H200.", "dielectric-dependent r²SCAN hybrid single point of the defect in the perfect supercell, with a search for lower electronic states, in our DFT code (576 atoms): 122 s on one H100.", "dielectric-dependent r²SCAN hybrid single point of the host alone in the perfect supercell, with a search for lower electronic states, in our DFT code (576 atoms): 112 s on one H200."]}